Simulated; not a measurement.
{"defect": "Ru in place of Hf", "place": "8.5 Å from the electrode's outer plane at interface 1, in the amorphous HfO₂", "stack": "amorphous HfO₂ between Ru(0001) electrodes", "series": ["Ru in place of the oxide's cation, in a stack of amorphous HfO₂ between Ru(0001) electrodes, by its depth", "Impurities in place of the oxide's cation in the middle of the oxide, in a stack of amorphous HfO₂ between Ru(0001) electrodes, by the element", "Ru in place of the oxide's cation in the middle of the oxide, for amorphous HfO₂ between electrodes, by the electrode"], "model": "The clean cell has 204 atoms and an area of 95 Å², with sides of 9.8 and 9.8 Å. It repeats the electrode and the oxide with no vacuum, so it's a shorted capacitor with two interfaces, whose outer planes of metal are 19.0 Å apart. The electrode is 5 atomic planes of hcp Ru(0001). It has r²SCAN's lattice. The oxide has its exact formula, with no further oxygen for the electrode. So thin a glass lies partly in layers along the electrodes. The learned potential PET-MAD melted the oxide and cooled it over 19 ps to its bulk's density, with springs that kept the electrode whole and the layers from mixing. r²SCAN took the lowest of 2 such stacks, tried 14 local disturbances on it (none of the last round lowered it by over 0.06 eV), and relaxed its atoms and period. It is one model, and a real interface has many structures. A barrier comes from a straight line through the oxide's inner potentials, extended towards the metal, though in a glass they can bend. ", "method": "Plane-wave PAW DFT, with waves that fade out about a cutoff of 510 eV and end at 561, a shifted 2×2×1 k-mesh and 0.2 eV of Gaussian smearing, extrapolated to none. The meta-GGA r²SCAN and the screened hybrid HSE06 each relaxed all the atoms, and the meta-GGA LAK is a single point on r²SCAN's structures. Each functional's last run had a search for lower electronic states, and a free spin unless a note says otherwise. A hybrid gives the oxide the widest gap of these, and is the least suited to the metal. The learned potential PET-MAD relaxed 26 starts at this site. r²SCAN relaxed 3 of the resulting forms, and then the lowest with its ions moved as for a higher and a lower charge. HSE06 began from r²SCAN's lowest, from any near rival of another charge, and with those moves if a level lay near the Fermi level. Before r²SCAN's lowest form was chosen, another learned potential relaxed 64 distortions of the best so far, and r²SCAN relaxed 2 of the new forms that it gave. The lattice is the clean stack's. Every formation energy includes r²SCAN's step to a 4×4×1 mesh, which is −0.03 eV. The oxide's band edges are its bulk's in the same functional, lined up by the potential at its inner atoms. A glass's lie in the tails of its bands. The cell is neutral, so any charge on the defect comes from the electrodes, whose Fermi level sets it. Every value is for this cell's 10.5 × 10¹³ defects per cm², with no correction to a lone defect. Inside the oxide that density favours smaller charges, lowers a positive defect's levels and raises a negative one's. No value has vibrations or temperature.", "known_errors": "Against 10 measured barriers for electrons, in stacks with stoichiometric interfaces, HSE06 was 1.34 eV off on average (42% of their size), mostly too low. That failed our check, as it did no better between like cases than predicting no change. Against 8 measured barriers for electrons, in stacks with oxidised interfaces, HSE06 was 0.80 eV off on average (25% of their size), mostly too low. That failed our check, as it did no better between like cases than predicting no change. A defect's shift of the barrier had the measured sign in 9 of 9 cases in HSE06, as a median over sites, though 7 of those medians were under 0.1 eV. No formation energy or size of a shift was checked. Where this model's barriers differ from a real gate's, a defect inside the oxide can take another charge there, and its energy differs by about its charge times that. In r²SCAN, doubling the cell's area (at one k-point) lowered the formation energies of charged defects inside the oxide by 0.07 to 0.21 eV in HfO₂ (four cases, averaging 3.5% of their mean size) and by 0.4 to 0.5 eV in SiO₂ (three, 23%). It moved two in amorphous Al₂O₃ by −0.1 and +0.7 eV, the second of which had rebuilt the small cell's glass, and two at an interface by up to 0.06 eV. A harder search, from other random starts, agreed within 0.02 eV in 22 of 23 sampled cases, and lowered one O vacancy in a glass by 1.4 eV (23%). Both used only PET-MAD. Further starts from another learned potential lowered 5 of 50 cases by over 0.1 eV, by a median of 0.4 eV (19%) and up to 4.8, and the method says whether this case had those. No search annealed, so a lower form can still be missed, above all in a glass.", "notes": ["In HSE06 and r²SCAN the bonding also changed over 5 Å from the defect (Ru64–O114 and Hf115–O178), which is particular to this model, and the bands' shifts include that dipole.", "In LAK charge −2 is only 0.19 eV higher, and may well be the lower for a lone defect.", "With a free spin HSE06 makes a false magnet of this electrode (0.26 μB on its average atom), which its values here include.", "In HSE06 and LAK the spins of far atoms differ from the clean stack's, which adds noise to that energy.", "1 of HSE06's relaxations gave no result.", "So the bands' shifts may include about that much of the stack's own rearrangement."], "conventions": "A formation energy exchanges atoms with hcp Ru and hcp Hf. A solid element has its r²SCAN structure and no spin, and a hybrid's energy for a metal is a doubtful zero. Edges and peaks count from the Fermi level, and the near atoms' places from the defect, with z rising through the oxide from interface 1 to 2. The barrier runs from the Fermi level to the oxide's conduction edge, and HSE06's is for its own relaxed stack. The bands' shift fades towards a far electrode because the two are shorted. A peak is one in the density of Kohn–Sham states on the oxide's atoms near the defect, between −5 and +2.8 eV, and isn't a charge transition level. An orbital of both spins that lay wholly on those atoms would count as two states. The defect's charge state counts from the clean site, and is inferred from the count of electrons, the spin and the electrode's gain of Bader electrons, where those agree. Other charge states are given if they were found within 0.7 eV in r²SCAN, or 0.35 in HSE06. The electrode's gain is a tenth to four fifths of the charge, since the oxide's polarisation offsets part of it, and its outer layer can take part.", "the_site_in_the_clean_stack_in_r²SCAN": [{"atom": "Hf85", "bonds_angstrom": ["O 2.07", "O 2.08", "O 2.11", "O 2.17", "O 2.18", "O 2.33", "O 2.62"], "bader_charge": 2.73}], "formation_energy_eV": {"HSE06": 7.0, "LAK": 7.4, "r²SCAN": 7.83}, "inferred_charge_state": {"HSE06": "−1", "LAK": "−1", "r²SCAN": "−1"}, "other_charge_states_found_eV_higher": {"LAK": {"−2": 0.19}, "r²SCAN": {"−2": 0.58}}, "electron_barrier_of_the_clean_interface_eV": {"HSE06": 2.27, "LAK": 1.93, "r²SCAN": 1.87}, "agreement_of_the_functionals": {"formation_energy": "the same sign in all, with a spread of 0.83 eV, or 11% of its mean size"}, "relaxed_structure": {"HSE06": {"bonds_angstrom": {"Ru205": {"O140": 1.99, "O99": 2.01, "O190": 2.06, "O105": 2.19, "O161": 2.24, "O131": 2.3}}, "new_bonds_between_host_atoms_angstrom": {"Ru64–O114": 2.19, "O116–Hf124": 2.26, "Hf121–O128": 2.32, "Hf124–O204": 2.11, "O131–Hf193": 2.31, "O161–Hf174": 2.36}, "broken_bonds_angstrom": {"O88–Hf124": 3.9, "O105–Hf126": 3.24, "O112–Hf124": 3.46, "Hf115–O178": 3.05, "O116–Hf144": 2.94, "O128–Hf129": 3.44}, "largest_move_of_a_host_atom_angstrom": {"within 5 Å": 1.2, "beyond": 0.53}, "near_atoms_angstrom": {"Ru205": [0.0, 0.0, 0.0], "O140": [0.85, 1.45, -1.06], "O99": [-1.23, 0.01, -1.6], "O190": [0.95, -1.51, -1.02], "O105": [-1.07, 1.82, 0.56], "O161": [-0.86, -1.63, 1.26], "O131": [2.01, -0.08, 1.11], "Hf121": [-0.38, -3.06, -0.34], "Hf87": [2.8, 1.55, -0.02], "Hf144": [-0.33, 1.33, -2.91], "Hf185": [-0.02, 3.35, -0.33], "O158": [1.09, -0.04, -3.28], "O128": [1.64, -2.93, 0.79], "Hf193": [3.0, -1.75, -0.15], "O195": [3.26, -0.03, -1.3], "O123": [1.69, 3.01, 0.86], "Hf160": [-3.11, 1.71, 0.31]}}, "r²SCAN": {"bonds_angstrom": {"Ru205": {"O140": 2.0, "O99": 2.02, "O190": 2.06, "O105": 2.21, "O161": 2.24, "O131": 2.29}}, "new_bonds_between_host_atoms_angstrom": {"Ru64–O114": 2.24, "O116–Hf124": 2.28, "Hf121–O128": 2.34, "Hf124–O204": 2.1, "O131–Hf193": 2.35, "O161–Hf174": 2.39}, "broken_bonds_angstrom": {"O88–Hf124": 3.87, "O105–Hf126": 3.19, "O112–Hf124": 3.42, "Hf115–O178": 3.05, "O116–Hf144": 2.88, "O128–Hf129": 3.37}, "largest_move_of_a_host_atom_angstrom": {"within 5 Å": 1.18, "beyond": 0.48}}}, "other_minima_without_the_electronic_search": {"HSE06": [{"eV_higher": 0.06, "bonded_to": "five O", "spin_in_the_oxide_muB": 3.0}, {"eV_higher": 0.66, "bonded_to": "four O", "spin_in_the_oxide_muB": 4.0}], "r²SCAN": [{"eV_higher": 0.03, "bonded_to": "five O", "spin_in_the_oxide_muB": 2.9}, {"eV_higher": 0.58, "bonded_to": "four O", "spin_in_the_oxide_muB": 4.0}]}, "electrons": {"HSE06": {"oxide_edges_nearest_the_defect_in_the_clean_stack_eV": {"valence": -3.13, "conduction": 2.42}, "those_edges_as_the_layer_of_defects_shifts_them_eV": {"valence": -2.81, "conduction": 2.74}, "peaks_that_it_adds_in_that_gap": [{"eV": -2.52, "state": "filled", "states_on_the_near_atoms": 0.4, "mostly_on": ["Ru205", "O99", "O105"]}, {"eV": -1.8, "state": "filled", "states_on_the_near_atoms": 3.2, "mostly_on": ["Ru205"]}, {"eV": 1.02, "state": "empty", "states_on_the_near_atoms": 1.0, "mostly_on": ["Ru205"]}, {"eV": 2.27, "state": "empty", "states_on_the_near_atoms": 2.0, "mostly_on": ["Ru205"]}], "bader_electrons_gained_by_the_electrode": -0.39, "bader_charges": {"Ru205": 1.55, "O140": -1.27, "O99": -1.24, "O190": -1.29, "O105": -1.3, "O161": -1.36, "O131": -1.36}, "their_changes_from_the_clean_stack": {"O140": 0.11, "O99": 0.14, "O190": 0.06, "O105": 0.09, "O161": 0.04, "O131": 0.04}, "spin_on_the_near_atoms_muB": 0.98, "shift_of_the_oxide's_bands_eV_by_distance_from_that_interface": {"4 Å": 0.06, "6 Å": 0.26, "10 Å": 0.29, "13 Å": 0.24, "15 Å": 0.13}}, "LAK": {"oxide_edges_nearest_the_defect_in_the_clean_stack_eV": {"valence": -2.52, "conduction": 2.06}, "those_edges_as_the_layer_of_defects_shifts_them_eV": {"valence": -2.22, "conduction": 2.37}, "peaks_that_it_adds_in_that_gap": [{"eV": -1.77, "state": "filled", "states_on_the_near_atoms": 0.9, "mostly_on": ["Ru205", "O99"]}, {"eV": -1.15, "state": "filled", "states_on_the_near_atoms": 2.9, "mostly_on": ["Ru205"]}, {"eV": 0.31, "state": "empty", "states_on_the_near_atoms": 1.0, "mostly_on": ["Ru205"]}, {"eV": 1.66, "state": "empty", "states_on_the_near_atoms": 2.4, "mostly_on": ["Ru205"]}], "bader_electrons_gained_by_the_electrode": -0.39, "bader_charges": {"Ru205": 1.57, "O140": -1.28, "O99": -1.24, "O190": -1.28, "O105": -1.31, "O161": -1.36, "O131": -1.36}, "their_changes_from_the_clean_stack": {"O140": 0.1, "O99": 0.13, "O190": 0.06, "O105": 0.08, "O161": 0.04, "O131": 0.04}, "spin_on_the_near_atoms_muB": 0.96, "shift_of_the_oxide's_bands_eV_by_distance_from_that_interface": {"4 Å": 0.06, "6 Å": 0.26, "11 Å": 0.3, "13 Å": 0.23, "15 Å": 0.13}}, "r²SCAN": {"oxide_edges_nearest_the_defect_in_the_clean_stack_eV": {"valence": -2.44, "conduction": 2.0}, "those_edges_as_the_layer_of_defects_shifts_them_eV": {"valence": -2.16, "conduction": 2.29}, "peaks_that_it_adds_in_that_gap": [{"eV": -1.66, "state": "filled", "states_on_the_near_atoms": 0.9, "mostly_on": ["Ru205", "O99"]}, {"eV": -0.94, "state": "filled", "states_on_the_near_atoms": 3.5, "mostly_on": ["Ru205"]}, {"eV": 0.32, "state": "empty", "states_on_the_near_atoms": 1.0, "mostly_on": ["Ru205"]}, {"eV": 1.57, "state": "empty", "states_on_the_near_atoms": 2.5, "mostly_on": ["Ru205"]}], "bader_electrons_gained_by_the_electrode": -0.38, "bader_charges": {"Ru205": 1.5, "O140": -1.25, "O99": -1.21, "O190": -1.25, "O105": -1.28, "O161": -1.33, "O131": -1.33}, "their_changes_from_the_clean_stack": {"O140": 0.11, "O99": 0.14, "O190": 0.07, "O105": 0.09, "O161": 0.04, "O131": 0.04}, "spin_on_the_near_atoms_muB": 0.96, "shift_of_the_oxide's_bands_eV_by_distance_from_that_interface": {"4 Å": 0.05, "6 Å": 0.24, "11 Å": 0.28, "13 Å": 0.23, "15 Å": 0.14}}}, "run_times": ["search of the defect's forms with the learned potential PET-MAD (204 atoms): 517 s on 16 vCPUs (AMD EPYC).", "relaxation with r²SCAN, 9 runs (204 atoms): 102 to 2,298 s each on 16 vCPUs (AMD EPYC, AMD EPYC 9755, AMD EPYC 9R45, Intel Xeon 6975P-C).", "single point with r²SCAN, 5 runs (204 atoms): 483 to 3,366 s each on 16 vCPUs (AMD EPYC, AMD EPYC 9755, Intel Xeon).", "relaxations with a learned potential, and not DFT (204 atoms): 13 s on one shared H100.", "single point with r²SCAN (204 atoms): 800 s on 32 vCPUs (AMD EPYC).", "single point with HSE06, 2 runs (204 atoms): 426 to 1,235 s each on one H200.", "relaxation with HSE06 (204 atoms): 174 s on one H200.", "relaxation with HSE06, 5 runs (204 atoms): 4,140 to 6,137 s each on 32 vCPUs (AMD EPYC, Intel Xeon).", "relaxation with HSE06, 4 runs (204 atoms): 121 to 176 s each on one H100.", "run in the DFT code that needed a larger machine, 2 runs (204 atoms): 5,943 to 6,066 s each on 32 vCPUs (AMD EPYC 9755).", "single point with HSE06, 2 runs (204 atoms): 490 to 724 s each on one H100.", "single point with LAK, 4 runs (204 atoms): 5,823 to 7,888 s each on 16 vCPUs (AMD EPYC, Intel Xeon)."]}